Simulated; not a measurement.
{"formula": "CuMnInSe3", "space_group": "Cm", "property": "lattice thermal conductivity", "of": {"temperature_K": 600}, "method": {"name": "the phonons' Boltzmann equation with three-phonon, four-phonon and isotope scattering but none by spins, and wave-like tunnelling between branches, on forces from r²SCAN+rVV10", "program": "The DFT code, phono3py 4.13 and FourPhonon 1.3, with our own scripts for the force constants", "known_error": "In our tests near 300 K, some in PBEsol, crystals that were too anharmonic for this method or had imaginary modes came out at 0.3 to 4 times the measured value."}, "notes": ["The crystal is taken as perfectly ordered, and any mixing of its elements on one kind of site, as in a solid solution, would usually lower the conductivity, and greatly if their masses differ widely.", "An element's sites are numbered in the order in which the structure lists them.", "Wavevectors q are in the reciprocal axes of the conventional cell.", "The remaining notes are on the crystal's structure and ground state.", "Without a U, the gap in r²SCAN+rVV10 of a compound with moments on an open d shell can be several times too narrow.", "r²SCAN+rVV10 can choose the wrong magnetic order, or give one to a crystal that really has none."], "caution": "Some of these results are doubtful; see the notes after them.", "structure": {"cell": {"a": 13.602, "b": 4.104, "c": 5.775, "beta": 115.13}, "sites": [["Cu", "2a", 0, 0, 0], ["Mn", "2a", 0.3407, 0, 0.3521], ["In", "2a", 0.6657, 0, 0.6893], ["Se", "2a", 0.1631, 0, 0.402], ["Se", "2a", 0.4975, 0, 0.7837], ["Se", "2a", 0.8455, 0, 0.1049]], "relaxed_in": "r²SCAN+rVV10", "starting_structure": "a calculated one, made by putting other elements into a structure from the Materials Project or the Crystallography Open Database and relaxing it with the learned potential PET-OMat"}, "values": {"conductivity_W_per_m_K": null}, "ground_state": {"method": "r²SCAN+rVV10", "program": "dft", "energy_above_hull_meV_per_atom": 24, "magnetic_order": "antiferromagnetic"}, "notes_on_the_results": {"notes": ["The conductivity isn't settled, since in displacements as large as thermal motion's at 600 K the cubic forces are 32.9% of the harmonic ones, and we trust force constants of the lattice at rest only up to 30%. Its phonons' widths are on average 6.7% of their frequencies. The fitted force constants give no imaginary phonon.", "The solution itself came to 1.99 W/(m K), as a mean over directions. That and the figures below may be far off, and count as no values. In our tests, crystals that were too anharmonic mostly came out at 0.4 to 0.9 times their measured conductivities, but CuI at 4 times. The force constants were fitted to the forces in 118 randomly displaced supercells, without the long-range forces of Born charges, which couldn't be calculated.", "By direction, the solution came to 1.88 W/(m K) along a, 2.21 along b and 1.85 along c, and its principal values are 1.84, 1.92 and 2.21. The lowest lies 20° from c.", "The forces are those of the antiferromagnetic state that was calculated, at 0 K. Its spins then have less symmetry than the crystal, so the fit averages the force constants over their domains, and misses the harmonic forces by 1.0%. Heat that the spins carry is left out, and so is their scattering of phonons. That scattering would lower the lattice's part, above all where the spins are disordered. In our test at 300 K, MnF₂, MnO and MnTe, and NiO and Fe₂O₃ with a U, came out at 0.7 to 1.4 times their measured conductivities, but Cr₂O₃ at 3.4 times.", "The heat capacity is 1.68 MJ/(m³ K). In displacements as large as classical thermal motion's, the cubic forces are 33% of the harmonic ones. The strongest bonds set that figure, which says little of a loosely held atom. Over all the modes, most of which carry little heat, the phonons' widths are on average 6.7% of their frequencies, and would be 4.1% without four-phonon scattering. Four-phonon collisions make 33% of the scattering of those that carry the heat.", "Half of the heat is carried by phonons below 28 cm⁻¹, and nine tenths below 67, in a spectrum that reaches 243. Half is carried by free paths of over 41 nm, in modes that hold 0.53% of the heat capacity. Half is carried by phonons that are faster than 2.0 km/s, and half by those that live longer than 20 ps. These medians follow whichever modes still carry the heat, so more scattering can raise them.", "By frequency, in steps of 10 cm⁻¹ from zero, the shares of the heat are 6, 27, 24, 15, 11, 5, 3, 2, 2 and 1%, with 4% above 100. By branch, counted from the lowest at each wavevector, the first 6 carry 30, 32, 21, 3, 3 and 2%, and the other 12 together 9%.", "These are the 8 modes with the largest shares of the heat on this mesh of 2,210 wavevectors, each with its number of equivalent wavevectors, its frequency, speed and lifetime, and their joint share: branch 3 at q = (2/13, 0, −1/13), ×2, 20 cm⁻¹, 4.0 km/s, 57 ps, 2.3%; branch 2 at q = (0, 1/17, 0), ×2, 10 cm⁻¹, 2.1 km/s, 200 ps, 2.2%; branch 3 at q = (0, 1/17, 0), ×2, 20 cm⁻¹, 4.1 km/s, 50 ps, 2.1%; branch 3 at q = (1/5, 0, 0), ×2, 22 cm⁻¹, 4.1 km/s, 46 ps, 2.0%; branch 2 at q = (2/13, 1/17, −1/13), ×4, 14 cm⁻¹, 2.3 km/s, 90 ps, 2.0%; branch 1 at q = (2/13, 0, −1/13), ×2, 9 cm⁻¹, 2.3 km/s, 140 ps, 1.8%; branch 2 at q = (1/5, 0, 0), ×2, 12 cm⁻¹, 2.2 km/s, 130 ps, 1.7%; branch 3 at q = (3/65, 0, 1/13), ×2, 23 cm⁻¹, 4.1 km/s, 37 ps, 1.7%. The modes nearest Γ also stand for the longer waves that the mesh misses, so their shares, and those of the lowest frequencies, depend on the mesh. The four-phonon rates are sampled at random, so the lifetime and share of a mode that is scattered mostly that way can be far off.", "It would be 51% higher without four-phonon scattering, the same with one isotope of each element, and 1% lower by relaxation times, which treat every collision as resisting the flow. Tunnelling between modes gives 8% of it, or 0.15 W/(m K), which is left out of the shares of the heat above. Our own correction for the longest sound waves, which phono3py's mesh samples poorly, gives 13% of the conductivity. In grains of 100 nm, whose walls scatter every phonon, it is 1.31 W/(m K), or 66% as much. That includes 0.15 W/(m K) of tunnelling, which was calculated again with the walls' scattering added to the modes' widths. Of the heat in those grains, tunnelling aside, half is carried below 36 cm⁻¹ and nine tenths below 84, and the lowest three branches carry 74%. With tunnelling, the conductivity within such a grain is 1.23 W/(m K) along a, 1.52 along b and 1.17 along c. Tunnelling isn't calculated again for the mean values without four-phonon scattering and with one isotope of each element, but is held at 0.15 W/(m K).", "By the fitted force constants, the lowest optical mode at Γ is 48 cm⁻¹, moving the atoms mostly along b, with 44% of its kinetic energy on Se (31% on Se2), 38% on Cu and 10% on In; and the lowest mode of the waves that double the cell, at the zone-boundary point q = (1, 0, 0), is 31 cm⁻¹, moving the atoms mostly along b, with 44% of its kinetic energy on Se (22% on Se1 and 18% on Se2), 35% on In and 18% on Cu. Under 40 cm⁻¹ the fit can be off by tens of cm⁻¹, and can hide a weak instability. A mode can be low because its atoms are heavy, so these shares needn't show which atom is held most loosely.", "At 600 K its phonons are strongly damped. Heat then also shifts their frequencies, which is left out, and can change the value by a third or more.", "A separate calculation of its harmonic spectrum, by frozen waves, found no imaginary mode at its own wavevectors."]}, "run_times": {"this_property": ["Drawing of randomly displaced supercells: 1 s on 4 vCPUs (AMD EPYC).", "r²SCAN+rVV10 single point, 122 runs (spin-polarised): from 16 s (36 atoms, 6 k-points) to 73 s (60 atoms, 18 k-points) on 16 vCPUs (AMD EPYC), summing to 77 min.", "PBEsol+U single point, 4 runs (12 atoms, spin-polarised): from 12 s (24 k-points, light settings) to 26 s (48 k-points) on 4 vCPUs (AMD EPYC), summing to 75 s.", "PBEsol+U single point, 2 runs (12 atoms, spin-polarised): 24 s (192 k-points) and 24 s (144 k-points) on 16 vCPUs (AMD EPYC).", "PBEsol+U search for the lowest filling of the orbitals, 2 runs (12 atoms, 8 k-points, spin-polarised, light settings): 8 to 9 s each on 4 vCPUs (AMD EPYC).", "PBEsol+U relaxation (12 atoms, 64 k-points, spin-polarised, 5 steps): 31 s on 16 vCPUs (AMD EPYC).", "PBEsol+U single point with band energies, 4 runs (12 atoms, 144 k-points, spin-polarised): from 20 s (bands at 1 k-point) to 75 s (bands at 250 k-points) on 16 vCPUs (AMD EPYC), summing to 2.4 min.", "phono3py and FourPhonon, phonon Boltzmann transport with three-phonon scattering and randomly sampled four-phonon processes, after a fit of force constants to given forces (6 atoms, 2,210 three-phonon q-points): 5.2 min on 16 vCPUs (AMD EPYC).", "Together these used 23 vCPU-hours."]}}